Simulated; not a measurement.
{"formula": "Cs2BaCdI6", "space_group": "Fm-3m", "property": "band gap", "method": {"name": "HSE06, without phonons or spin–orbit coupling, but for the values that name the coupling", "program": "dft", "known_error": "In our tests on 31 oxides and halides of Zn, Cd, Ga, In, Ge, Sn or Sb, HSE06's gap was nearly always narrower than the measured one, by 0.55 eV on average."}, "notes": ["The change that spin–orbit coupling makes to the gap is from HSE06 made self-consistent with it."], "values": {"band_gap_eV": 3.44, "gap_type": "direct", "valence_top_at": "Γ", "conduction_bottom_at": "Γ", "least_direct_gap_eV": 3.44, "band_gap_with_spin_orbit_eV": 3.21, "least_direct_gap_with_spin_orbit_eV": 3.21}, "structure": {"cell": {"a": 12.518}, "sites": [["Cs", "8c", 0.25, 0.25, 0.25], ["Ba", "4a", 0, 0, 0], ["Cd", "4b", 0.5, 0.5, 0.5], ["I", "24e", 0.2644, 0, 0]], "relaxed_in": "r²SCAN+rVV10", "starting_structure": "a calculated one from the Alexandria database"}, "ground_state": {"method": "r²SCAN+rVV10", "program": "dft", "energy_above_hull_meV_per_atom": 86, "band_gap_eV": 2.95, "band_gap_with_spin_orbit_eV": 2.74, "magnetic_order": "none"}, "run_times": {"this_property": ["HSE06 single point with band energies (10 atoms, 3×3×3 k-mesh, bands at 5 k-points): 14 s on 16 vCPUs (AMD EPYC).", "HSE06 single point (10 atoms, 2×2×2 k-mesh): 5 s on 16 vCPUs (AMD EPYC).", "HSE06+SOC single point (10 atoms, 2×2×2 k-mesh): 19 s on 16 vCPUs (AMD EPYC).", "Together these used 10 vCPU-minutes."]}}